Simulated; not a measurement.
{"formula": "Ba2SrUO6", "space_group": "P2_1/c", "property": "relaxed structure and formation energy", "method": {"name": "r²SCAN", "program": "dft", "known_error": "On compounds of Pa to Cm in our tests, with or without rVV10, it missed over 50 measured formation enthalpies by 0.07 to 0.08 eV per atom and 147 volumes by 2.2% on average."}, "notes": ["A learned potential took the relaxation's first steps, and DFT finished it. No distortion of lower symmetry was looked for, except any that an order of spins or orbitals brings, so the crystal may be unstable against one.", "The values with spin–orbit coupling rest on a further run, with no atom moved. All the others leave it out. With Pa to Cm we haven't tested the coupling's effect on the formation energy against measurement, and it can differ much between functionals and between programs.", "The hull is built from a list of measured and predicted phases of these elements, in the same method. Most of those were relaxed by a learned potential and then loosely by DFT, which in a few left the potential's cell as it was.", "In our tests the cohesive energies of Th to Cm missed by up to 1 eV per atom.", "A label such as O1 counts that element's sites, in the structure's order.", "The formation energy is relative to bcc Ba, fcc Sr (ferromagnetic in r²SCAN, unlike the real metal; the moments lower that metal by about 8 meV per Sr atom), α-U and O₂ molecules.", "Uranium has no stable isotope, so this crystal is radioactive.", "Where empty 5f levels set the gap, that in r²SCAN can be far narrower than a hybrid functional's, and we haven't tested it against measurement.", "With spin–orbit coupling a gap in r²SCAN is usually too narrow, so it needn't be nearer the real one than the gap without."], "structure": {"cell": {"a": 6.254, "b": 6.301, "c": 10.81, "beta": 125.09}, "sites": [["Ba", "4e", 0.2578, 0.0336, 0.7491], ["Sr", "2a", 0, 0, 0], ["U", "2d", 0.5, 0, 0.5], ["O", "4e", 0.1845, 0.0302, 0.2732], ["O", "4e", 0.2782, 0.6914, 0.043], ["O", "4e", 0.3634, 0.2343, 0.0524]], "relaxed_in": "r²SCAN", "before_relaxation": {"source": "a calculated one from the Materials Project", "space_group": "P2_1/c", "cell": {"a": 6.252, "b": 6.292, "c": 10.804, "beta": 125.09}, "sites": [["Ba", "4e", 0.2571, 0.0324, 0.7493], ["Sr", "2a", 0, 0, 0], ["U", "2d", 0.5, 0, 0.5], ["O", "4e", 0.1871, 0.0282, 0.2733], ["O", "4e", 0.277, 0.6918, 0.0413], ["O", "4e", 0.3612, 0.2351, 0.0507]]}}, "values": {"formation_energy_eV_per_atom": -3.345, "energy_above_hull_meV_per_atom": 0, "cohesive_energy_eV_per_atom": 6.18, "band_gap_eV": 2.51, "gap_is_direct": false, "least_direct_gap_eV": 2.53, "density_g_per_cm3": 6.63, "volume_Å3_per_atom": 17.43, "magnetic_order": "none", "formation_energy_with_spin_orbit_eV_per_atom": -3.373, "band_gap_with_spin_orbit_eV": 2.18, "least_direct_gap_with_spin_orbit_eV": 2.19, "dimensions_of_bonding": 3, "is_polar": false, "nearest_neighbours_Å": {"U–O": 2.08, "Sr–O": 2.47, "Ba–O": 2.67}, "neighbours": {"Ba": "8 O at 2.67 to 3.21 Å [2 more O at 3.61 to 3.65 Å]", "Sr": "6 O (2 at 2.47, 2 at 2.48 and 2 at 2.49 Å) [SrO₆ octahedron, angles 87 to 93°]", "U": "6 O (2 at 2.08, 2 at 2.09 and 2 at 2.10 Å) [UO₆ octahedron]", "O1": "1 U at 2.09 Å, 1 Sr at 2.48 Å and 2 Ba at 2.67 and 2.82 Å", "O2": "1 U at 2.08 Å, 1 Sr at 2.47 Å and 3 Ba (1 at 2.71, 1 at 3.00 and 1 at 3.17 Å)", "O3": "1 U at 2.10 Å, 1 Sr at 2.49 Å and 3 Ba (1 at 2.69, 1 at 2.95 and 1 at 3.21 Å)"}, "shortest_distances_of_other_pairs_Å": {"Ba–Sr": 3.67, "Ba–U": 3.68}, "lowest_mixture_of_other_formulas": [{"formula": "Ba3UO6", "space_group": "P2_1/c", "share_of_atoms": 0.5, "formation_energy_eV_per_atom": -3.291, "structure_is_by_analogy": true}, {"formula": "BaSr2UO6", "space_group": "Pc", "share_of_atoms": 0.5, "formation_energy_eV_per_atom": -3.338, "structure_is_from": "the Materials Project"}], "energy_above_that_mixture_meV_per_atom": -31}, "measured": ["Measured on Ba2SrUO6 (perovskite type): formation enthalpy -3257.3 kJ/mol (298.15 K, solution calorimetry).", "Measured on Ba2SrUO6 (perovskite type): formation enthalpy -3.376 eV/atom (298.15 K, solution calorimetry)."], "notes_on_the_results": {"notes": ["Through its 8 O, Ba shares faces with 1 Sr and 1 U, edges with 4 Ba, 2 Sr and 2 U, and corners with 6 Ba, 1 Sr and 1 U. Through its 6 O, Sr shares faces with 2 Ba, edges with 4 Ba, and corners with 2 Ba and 6 U. Through its 6 O, U shares faces with 2 Ba, edges with 4 Ba, and corners with 2 Ba and 6 Sr.", "Another structure of this formula, one from the Materials Project in space group R-3, lies 7 meV per atom above the crystal.", "The relaxed crystal is itself among the listed phases, one from the Materials Project, and the Materials Project or the COD lists a sample in its space group.", "No moments survive from a start with parallel spins.", "The band gap is indirect, from Γ to the zone-boundary point k = (0.5, 0, 0). The least direct gap lies at the zone-boundary point k = (0.5, 0.5, −0.5). Here k is in the reciprocal axes of the conventional cell."]}, "run_times": {"relaxation_and_ground_state": ["r²SCAN single point, 3 runs (20 atoms): from 17 s (24 k-points) to 43 s (120 k-points) on 4 vCPUs, summing to 91 s.", "r²SCAN relaxation (20 atoms, 36 k-points, 6 steps): 45 s on 4 vCPUs (AMD EPYC 9R45).", "r²SCAN single point with band energies, 3 runs (20 atoms, 36 k-points): from 23 s (bands at 40 k-points) to 51 s (bands at 85 k-points) on 4 vCPUs (Intel Xeon), summing to 1.9 min.", "r²SCAN+SOC single point with band energies, 2 runs (20 atoms, 24 k-points): 5 s (bands at 13 k-points) and 25 s (with a search for the band edges over many further k-points) on one H100 GPU.", "Together these used 17 vCPU-minutes and 31 s of an H100."]}}